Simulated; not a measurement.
{"formula": "Cs4Mn2PdF12", "space_group": "I4_1/amd", "property": "electric field gradients and quadrupole couplings", "method": {"name": "r²SCAN+U (U = 1.7 eV on Mn)", "program": "dft", "known_error": "In our tests on 74 crystals, none a known magnet or with a U, 83 quadrupole couplings lay typically 10% from the measured ones, but small ones can be far off, and in four salts with nearly degenerate d orbitals Fe's Mössbauer splittings were mostly 1.6 to 3 times too large."}, "notes": ["The gradients are for atoms at rest. Vzz is the tensor's principal value of largest size. A coupling is the size of eQVzz/h, for the isotope's tabulated quadrupole moment Q (Stone, IAEA, INDC(NDS)-0833, 2021). A site's number counts its element's sites in the structure's order.", "The gradients are those of the magnetic state, whose order, uneven filling of the orbitals or slight distortion can give a site a gradient or an asymmetry that the structure's symmetry forbids. Where it makes a site's atoms differ, the largest is given. An NQR line leaves out the hyperfine field of that order, which would split it.", "The remaining notes are on the crystal's structure and ground state.", "In our tests on five chlorides and bromides, the gap in r²SCAN with a U was up to 1.5 eV too narrow. We have tested no fluoride, whose gap may be several eV too narrow.", "r²SCAN+U can choose the wrong magnetic order, or give one to a crystal that really has none."], "caution": "The crystal's structure or ground state is in some doubt; see the notes after the results.", "structure": {"origin_choice": 2, "cell": {"a": 8.566, "c": 19.198}, "sites": [["Cs", "16f", 0.2581, 0, 0], ["Mn", "8e", 0, 0.25, 0.1231], ["Pd", "4a", 0, 0.75, 0.125], ["F", "8e", 0, 0.25, 0.0269], ["F", "8e", 0, 0.25, 0.2193], ["F", "16h", 0, 0.016, 0.8756], ["F", "16h", 0, 0.0368, 0.6269]], "relaxed_in": "r²SCAN+U (U = 1.7 eV on Mn)", "starting_structure": "a measured one from the Crystallography Open Database"}, "values": {"sites": {"Cs": {"Vzz_1e21_V_per_m2": -1.26, "asymmetry": 0.4, "isotope": "133Cs", "quadrupole_coupling_size_MHz": 0.105, "highest_NQR_line_MHz": 0.022}, "Mn": {"Vzz_1e21_V_per_m2": 2.31, "asymmetry": 0.52, "Vzz_axis": "at right angles to c", "isotope": "55Mn", "quadrupole_coupling_size_MHz": 18.5, "highest_NQR_line_MHz": 5.29}, "Pd": {"Vzz_1e21_V_per_m2": null}, "F1": {"Vzz_1e21_V_per_m2": 9.87, "asymmetry": 0.22}, "F2": {"Vzz_1e21_V_per_m2": 9.44, "asymmetry": 0.22}, "F3": {"Vzz_1e21_V_per_m2": 16.2, "asymmetry": 0.07}, "F4": {"Vzz_1e21_V_per_m2": 9.72, "asymmetry": 0.16}}}, "ground_state": {"method": "r²SCAN+U", "program": "dft", "energy_above_hull_meV_per_atom": 25, "magnetic_order": "antiferromagnetic"}, "notes_on_the_results": {"notes": ["In 10²¹ V/m², Vzz comes out as −31.9 (asymmetry 0.00) at Pd. That isn't given as a value, since it's what is left of large parts that cancel, on which our codes have disagreed.", "By Löwdin's projections, Mn's d orbitals hold 4.90 electrons, and dxy + dx²−y² − (dxz + dyz)/2 − dz² is −0.42, with z along the axis of Vzz. These counts move charge from anions to cations, so they compare only between sites with like neighbours, and to about 0.03 electron. A positive imbalance makes Vzz more positive, but uneven p orbitals, which aren't counted, often outweigh it.", "The remaining notes are on the crystal's structure and ground state.", "The electrons with a U may settle in several states, and this is the lowest that a search found in this cell."]}, "run_times": {"this_property": ["r²SCAN+U single point with electric field gradients (38 atoms, 75 k-points, spin-polarised): 1.7 min on 16 vCPUs (AMD EPYC).", "r²SCAN+U single point (38 atoms, 75 k-points, spin-polarised): 1.7 min on 16 vCPUs (AMD EPYC).", "Together these used 55 vCPU-minutes."]}}